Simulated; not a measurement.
{"title": "The binding of H–P pairs in Mo", "host": {"structure": "body-centred cubic", "space_group": "Im-3m (229)", "sites_in_the_supercell": 108, "its_shortest_side_Å": 13.4}, "method": "Plane-wave PAW DFT in VASP 6.6.1, at 0 K and with no zero-point energy, in one periodic supercell of the ideal crystal. The learned potential PET-MAD proposed starts, and r²SCAN relaxed them. PBEsol and RPBE are single points on those structures, scaled to each one's own volume, and might themselves prefer others. All three share r²SCAN's corrections for a denser k-mesh and for elastic images. Relaxations were at a fixed lattice, at 420 eV on a 2×2×2 Γ-centred mesh. The pairs' began shaken, and any symmetry that they nearly ended with was then made exact. The guests' values are from final single points at 500 eV, on a 3×3×3 Γ-centred mesh, with Gaussian smearing of 0.2 eV extrapolated to none. The denser mesh is 5×5×5 Γ-centred, with r²SCAN's density held, so VASP warns of its stress and forces, which aren't used. The potential relaxed 38 placings of the pair, and r²SCAN 4 of those: the nearest few, and the potential's lowest. So a lower form, or a bound one further apart, can have been missed. Sites are compared without the correction for images, with a replaced atom going to the bulk. No run with a guest had spin.", "definitions": "A binding energy is the total energy of the two lone guests' cells, less that of the pair's cell and the perfect one, so it's positive where they attract. It's corrected for each cell's elastic energy with its periodic images, by point dipoles in an anisotropic continuum, from r²SCAN's stresses and stiffness in all three methods. Each guest is on the site that r²SCAN found lowest for it alone, of those listed as tried, and may shift in a pair. Only the lowest place of each sort is given, and another, such as a second kind of void, can lie within 0.03 eV. The host lacks only the atoms that the guests replace. No further vacancy, antisite or third guest takes part, and nothing precipitates, though any of those may lie far lower. Spins are collinear, with no spin–orbit coupling. A relaxation volume is that by which the free crystal would swell, and a moment is that in the atom's own sphere. A guest's neighbours are the host's atoms up to 0.35 Å beyond its nearest. A lone guest's offset of under 0.1 Å from its site may only be left from a shaken start.", "lab_check": "Pairs of a substitutional and an interstitial guest missed our mark against measurements. For O with Ti, V and Ta in Nb, r²SCAN binds too weakly by 0.19, 0.14 and 0.24 eV (27, 25 and 80%), so its mean error is 37% of their mean binding, where the mark was 30%. The signs and the order are right. Those measurements (Lauf and Altstetter, Acta Metall. 27, 1979) rest on a model of trapping in alloys of a few per cent. No other host, and no interstitial but O, was checked.", "known_errors": "The cell's size is probably the largest error. Going from 108 to 256 atoms moved r²SCAN's binding energy of the closest pair by 0.004 eV (2%) for Al–Al in Cu and 0.005 (10%) for Cu–Cu in Al, but by 0.08 (48%) for Ti–O in Al, whose greatest fell by 0.06 (60%). So one of under about 0.1 eV may be the cell's, even where the methods agree. Relaxing at the coarser settings can leave 0.02 eV, which is 20% of a weak binding of 0.1 eV. In five cases, denser meshes moved r²SCAN's by up to 0.024 eV (at most 14% of a case's largest), and the other two methods', with the shared correction, by up to 0.04 (at most 42%). In two, a higher cutoff with harder datasets moved them by up to 0.008 eV (5%). Those tests moved a lone guest's relaxation volume by up to 1.3 Å³ (20%). A harder search with the same potential, from another seed, found no lower pair in 6 of 6 cases. All these tests were in Al or Cu, but for one of the self-consistent mesh in Mo. Halving the smearing moves a binding energy by 0.005 eV on average (5% of a weak one), and by up to 0.025. No second code has repeated these values.", "host's_volume_per_atom_Å³": {"r²SCAN": 15.7, "PBEsol": 15.36, "RPBE": 16.04}, "lone_guests_in_r²SCAN": {"H": {"site": "between the sites", "other_sites_tried_eV_above_it": {"off-centre in a vacancy of Mo": 2.04}, "neighbours_Å": "4 Mo at 1.84", "Bader_charge": -0.53, "relaxation_volume_Å³": 3.1, "principal_elastic_dipoles_eV": [4.8, 5.4, 5.4]}, "P": {"site": "in place of Mo", "other_sites_tried_eV_above_it": {"between the sites": 3.84}, "neighbours_Å": "8 Mo at 2.72", "off_its_site_Å": 0.0, "Bader_charge": -1.01, "relaxation_volume_Å³": -3.9, "principal_elastic_dipoles_eV": [-6.7, -6.7, -6.7]}}, "pairs": [{"distance_Å": 2.08, "binding_energy_eV": {"r²SCAN": -0.122, "PBEsol": -0.086, "RPBE": -0.066}, "of_which_the_corrections_eV": {"for_images": -0.004, "to_the_densest_mesh": -0.04}, "r²SCAN": {"shared_neighbours": 0, "change_in_relaxation_volume_Å³": 0.8, "host's_largest_move_Å": 0.08, "H": {"neighbours_Å": "3 Mo at 1.85", "Bader_charge": -0.44}, "P": {"neighbours_Å": "2 Mo at 2.49, 2 Mo at 2.66, 2 Mo at 2.78", "off_its_site_Å": 0.38, "Bader_charge": -0.91}}}, {"distance_Å": 2.91, "binding_energy_eV": {"r²SCAN": 0.055, "PBEsol": 0.06, "RPBE": 0.063}, "of_which_the_corrections_eV": {"for_images": -0.007, "to_the_densest_mesh": -0.017}, "r²SCAN": {"shared_neighbours": 2, "change_in_relaxation_volume_Å³": 0.2, "host's_largest_move_Å": 0.09, "H": {"neighbours_Å": "2 Mo at 1.83, 1 Mo at 1.84, 1 Mo at 1.85", "Bader_charge": -0.53}, "P": {"neighbours_Å": "2 Mo at 2.66, 2 Mo at 2.71, 2 Mo at 2.74, 2 Mo at 2.81", "off_its_site_Å": 0.09, "Bader_charge": -1.0}}}, {"distance_Å": 3.63, "binding_energy_eV": {"r²SCAN": 0.02, "PBEsol": 0.026, "RPBE": 0.022}, "of_which_the_corrections_eV": {"for_images": -0.007, "to_the_densest_mesh": -0.017}, "r²SCAN": {"shared_neighbours": 1, "change_in_relaxation_volume_Å³": 0.0, "host's_largest_move_Å": 0.08, "H": {"neighbours_Å": "1 Mo at 1.82, 3 Mo at 1.84", "Bader_charge": -0.52}, "P": {"neighbours_Å": "1 Mo at 2.70, 4 Mo at 2.71, 2 Mo at 2.74, 1 Mo at 2.75", "off_its_site_Å": 0.03, "Bader_charge": -1.01}}}, {"distance_Å": 4.21, "binding_energy_eV": {"r²SCAN": 0.032, "PBEsol": 0.042, "RPBE": 0.033}, "of_which_the_corrections_eV": {"for_images": -0.007, "to_the_densest_mesh": -0.023}, "r²SCAN": {"shared_neighbours": 1, "change_in_relaxation_volume_Å³": -0.2, "host's_largest_move_Å": 0.11, "H": {"neighbours_Å": "1 Mo at 1.82, 1 Mo at 1.83, 2 Mo at 1.85", "Bader_charge": -0.52}, "P": {"neighbours_Å": "1 Mo at 2.64, 1 Mo at 2.71, 3 Mo at 2.72, 3 Mo at 2.74", "off_its_site_Å": 0.02, "Bader_charge": -1.02}}}], "greatest_binding_energy_of_these_eV": {"r²SCAN": 0.055, "PBEsol": 0.06, "RPBE": 0.063}, "the_methods'_agreement": {"the_closest_form": "repels in r²SCAN, PBEsol and RPBE", "each_method's_lowest_form": "attracts in r²SCAN, PBEsol and RPBE", "methods_that_prefer_another_form_than_r²SCAN's_by_over_0.02_eV": "none"}, "pairing_constant": {"about": "The number of pairs over the product of the lone guests' numbers, all three counted per host atom, in a dilute solution at equilibrium. It's summed over the listed forms that bind, each by its number of orientations, and has no vibrational or magnetic entropy, so it's good only to an order of magnitude at best. It's less sure where a lone guest rattles on its site, as F does in Cu, whose 24 orientations could as well count as one. The guests may not move fast enough to reach it.", "log10_at_100_°C": {"r²SCAN": 1.8, "PBEsol": 1.9, "RPBE": 1.8}, "log10_at_400_°C": {"r²SCAN": 1.6, "PBEsol": 1.6, "RPBE": 1.6}}, "atoms_near_r²SCAN's_lowest_pair_Å": "H 0.00 0.00 0.00; P -2.43 0.00 -1.61; Mo -0.81 1.64 0.00; Mo -0.81 -1.64 0.00; Mo 0.87 0.00 -1.63; Mo 0.84 0.00 1.65; Mo -3.92 -1.58 -3.14; Mo -3.92 1.58 -3.14; Mo -3.93 -1.58 0.01; Mo -3.93 1.58 0.01; Mo -0.78 -1.57 -3.13; Mo -0.78 1.57 -3.13; Mo -2.36 0.00 1.60; Mo 2.40 -1.59 0.02; Mo 2.40 1.59 0.02; Mo -5.49 0.00 -1.56; Mo -2.34 0.00 -4.71; Mo -2.35 -3.16 -1.57; Mo -2.35 3.16 -1.57", "doubts": ["Some of these results are doubtful; see the notes after them."], "notes_on_the_results": {"doubts": ["At 4.21 Å, the correction to the densest mesh is over half the size of r²SCAN's binding energy, and a denser one could change it again. The methods share that correction, so their agreement doesn't test it."]}, "run_times": ["a reference's energy against its size, by r²SCAN in VASP (1 atoms): 62 s on 32 vCPUs (AMD EPYC).", "a reference's energy against its size, by PBEsol in VASP (1 atoms): 46 s on 32 vCPUs (AMD EPYC).", "a reference's energy against its size, by RPBE in VASP (1 atoms): 48 s on 32 vCPUs (AMD EPYC).", "a relaxation by r²SCAN at the quick settings, in VASP, 12 runs (108 to 109 atoms): 2,053 to 10,694 s each on 32 vCPUs (AMD EPYC, Intel Xeon).", "the strained host, for its stiffness, by r²SCAN in VASP, 6 runs (1 atoms): 311 to 1,766 s each on 32 vCPUs (AMD EPYC).", "tests of the perfect cell for a distortion and a moment, by r²SCAN in VASP (108 atoms): 12,443 s on 32 vCPUs (AMD EPYC).", "a single point by r²SCAN at the final settings, and on a denser mesh with its density held, in VASP, 9 runs (108 to 109 atoms): 4,517 to 21,691 s each on 32 vCPUs (AMD EPYC, Intel Xeon).", "a search with the learned potential PET-MAD, 8 runs: 38 to 148 s each on 8 vCPUs (AMD EPYC).", "a single point by PBEsol at the final settings, in VASP, 7 runs (108 to 109 atoms): 833 to 3,499 s each on 32 vCPUs (AMD EPYC, Intel Xeon).", "a single point by RPBE at the final settings, in VASP, 7 runs (108 to 109 atoms): 1,136 to 4,853 s each on 32 vCPUs (AMD EPYC, Intel Xeon)."]}